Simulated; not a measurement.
{"formula": "La4Si2O7S3", "space_group": "I4_1/amd", "property": "pair of antisites", "of": {"defect": "La and Si on each other's sites", "ends_as": "another defect, in which an exchanged atom lies far from the site that it was given", "charge": 0}, "method": {"name": "r²SCAN supercell, relaxed in a fixed cell", "program": "dft", "known_error": "It wasn't checked against measurement; in our tests larger cells changed it by up to 0.52 eV, and may change it by more where the two atoms aren't neighbours or leave their sites."}, "notes": ["Two nearby atoms of unlike elements, from among La and Si, were exchanged in a supercell of 64 atoms that repeats every 11.2 Å, and all atoms were relaxed in the fixed cell.", "Only the neutral defect was calculated, though in a crystal with a gap a charged one may cost less.", "An element's sites are numbered in the order in which the structure lists them.", "The remaining notes are on the crystal's structure and ground state.", "The gap in r²SCAN is typically 20 to 30% too narrow, by our tests."], "caution": "Some of these results are doubtful; see the notes after them.", "values": {"energy_to_exchange_two_nearby_atoms_eV": 6.09}, "structure": {"origin_choice": 2, "cell": {"a": 12.159, "c": 14.443}, "sites": [["La", "16g", 0.1709, 0.4209, 0.875], ["La", "16h", 0, 0.0124, 0.3424], ["Si", "16h", 0, 0.1266, 0.0977], ["O", "8e", 0, 0.25, 0.1435], ["O", "16h", 0, 0.0264, 0.1742], ["O", "32i", 0.1164, 0.11, 0.044], ["S", "4a", 0, 0.75, 0.125], ["S", "4b", 0, 0.25, 0.375], ["S", "16f", 0.3506, 0, 0]], "relaxed_in": "r²SCAN", "starting_structure": "a measured one from the Crystallography Open Database"}, "ground_state": {"method": "r²SCAN", "program": "dft", "energy_above_hull_meV_per_atom": 0, "magnetic_order": "none"}, "notes_on_the_results": {"notes": ["The cheapest pair is La2–Si (3.53 Å), whose exchange takes 6.09 eV.", "The exchanged Si ends 1.2 Å and the exchanged La ends 0.8 Å from the site that it was given, so the energy is that of what the swap turns into, and not of a plain pair of antisites. The distances that shorten by 0.4 Å or more, to under 3.6 Å, are 1 O–Si from 2.56 to 1.57 Å, 1 La–O from 3.27 to 2.48 Å, 1 La–S from 3.55 to 2.96 Å, 3 S–Si from 2.92 to 2.15 Å, 1 La–O from 3.80 to 3.04 Å, 1 La–O from 3.59 to 3.14 Å and 10 more, which may include new bonds. In all, 1 Si, 1 La and 3 O move by 0.6 to 2.0 Å.", "The crystal's gap in r²SCAN is 2.98 eV, and the swap leaves no level deep in it, and no free electrons or holes.", "A learned potential (PET-OMat) gave DFT its first guesses, and found no other low minimum by pushing the atoms around this pair, leaving aside any in which it goes back. Also relaxed: La2–Si (3.80 Å), 0.78 eV higher. A further pair was relaxed only with that potential, which puts La1–Si (3.28 Å) higher, though it can misrank them."]}, "run_times": {"this_property": ["The learned potential PET-OMat, relaxations of a supercell with an antisite pair (64 atoms, 3 defect positions): 76 s on 16 vCPUs (AMD EPYC).", "r²SCAN relaxation in a fixed cell, 3 runs (64 atoms, 2×2×2 k-mesh): from 40 s (6 steps) to 50 s (7 steps) on 16 vCPUs (Intel Xeon), summing to 2.2 min.", "r²SCAN single point, 6 runs (64 atoms): from 16 s (16 k-points) to 55 s (2×2×2 k-mesh, spin-polarised) on 16 vCPUs (Intel Xeon), summing to 4.0 min.", "r²SCAN single point (64 atoms, 2×2×2 k-mesh): 18 s on 4 vCPUs (AMD EPYC 9R45).", "Together these used 2.0 vCPU-hours.", "Its runs, timed or not, include those on the perfect crystal."]}}